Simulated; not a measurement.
{"formula": "Ga2Sn2Se5", "space_group": "Pna2_1", "property": "Mössbauer parameters", "of": {"nucleus": "119Sn"}, "method": {"name": "r²SCAN+rVV10", "program": "dft", "known_error": "In our tests its isomer shifts missed 27 measured ones by 0.12 mm/s on average, and its splittings were typically a quarter off, and too large for tin(II)."}, "notes": ["The parameters are for atoms at rest. Velocities are for the γ ray of 23.87 keV. The splitting has the sign of eQVzz, for the excited level's tabulated quadrupole moment Q of −132 mb (Stone, IAEA, INDC(NDS)-0833, 2021). A site's number counts its element's sites in the structure's order.", "The isomer shift is against CaSnO₃ or SnO₂, from the density at the nucleus by a straight line that is fitted to the measured shifts of 27 sites. How well it ranks similar crystals hasn't been tested.", "Spin–orbit coupling is left out, which can move the gradients at and beside Sn. In our tests it moved some heavy elements' by next to nothing, and Bi's in Bi₂Se₃ by over half.", "The remaining notes are on the crystal's structure and ground state.", "The gap in r²SCAN+rVV10 is typically 20 to 30% too narrow, by our tests."], "values": {"sites": {"Sn1": {"isomer_shift_mm_per_s": 3.42, "quadrupole_splitting_mm_per_s": 0.89, "Vzz_1e21_V_per_m2": -10.6, "asymmetry": 0.28, "Vzz_axis": "at 46° to its shortest bond (to Se)"}, "Sn2": {"isomer_shift_mm_per_s": 3.44, "quadrupole_splitting_mm_per_s": 0.88, "Vzz_1e21_V_per_m2": -10.5, "asymmetry": 0.14, "Vzz_axis": "at 45° to its shortest bond (to Se)"}}, "mean_isomer_shift_mm_per_s": 3.43}, "structure": {"cell": {"a": 12.887, "b": 6.513, "c": 11.386}, "sites": [["Ga", "4a", 0.178, 0.1519, 0], ["Ga", "4a", 0.2273, 0.6449, 0.1679], ["Sn", "4a", 0.0243, 0.4408, 0.5248], ["Sn", "4a", 0.0377, 0.0567, 0.2946], ["Se", "4a", -0.003, 0.1395, 0.0568], ["Se", "4a", 0.0523, 0.6424, 0.2474], ["Se", "4a", 0.1774, 0.9597, 0.8172], ["Se", "4a", 0.2148, 0.4963, 0.6504], ["Se", "4a", 0.2238, 0.5021, 0.9745]], "relaxed_in": "r²SCAN+rVV10", "starting_structure": "a guess, made by putting other elements into another crystal's structure, and relaxing or resizing it with learned potentials"}, "ground_state": {"method": "r²SCAN+rVV10", "program": "dft", "energy_above_hull_meV_per_atom": 0, "magnetic_order": "none"}, "notes_on_the_results": {"notes": ["By Löwdin's projections, Sn1's valence shell holds 1.83 s and 1.75 p electrons, of which the p orbital along the axis of Vzz holds 0.69 electrons, and the two across it 0.53 each on average; Sn2's valence shell holds 1.83 s and 1.76 p electrons, of which the p orbital along the axis of Vzz holds 0.69 electrons, and the two across it 0.53 each on average. These counts move charge from anions to cations, so they compare only between sites with like neighbours, and to about 0.03 electron. In our tests an imbalance of under 0.2 electron followed the gradient poorly. In a few test crystals an s electron was worth about +3.6 mm/s of shift, and a p electron −0.4."]}, "run_times": {"this_property": ["r²SCAN+rVV10 single point with electric field gradients (36 atoms, 54 k-points): 53 s on 16 vCPUs (AMD EPYC).", "r²SCAN+rVV10 single point (36 atoms, 54 k-points): 90 s on 16 vCPUs (AMD EPYC).", "Together these used 38 vCPU-minutes."]}}